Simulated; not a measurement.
{"formula": "Na2Hg(CO3)2", "space_group": "R-3", "property": "elastic stiffness", "method": {"name": "r²SCAN, from the stresses under strains of about 1% with the atoms relaxed, at 0 K", "program": "dft", "known_error": "In our tests of r²SCAN on semiconductors and insulators without moments, the bulk modulus was typically 6% from the measured one (167 crystals), and the shear modulus 4%, mostly too high (57)."}, "notes": ["The constants are the independent ones, in Voigt's notation, with x along a and y in the plane of a and b.", "The first three moduli are a polycrystal's, as Hill's means of Reuss's and Voigt's bounds, and they give the sound speeds and the Debye temperature. The hydrostatic bulk modulus is a single crystal's, in the limit of zero pressure. The minimum conductivity is Cahill's estimate of what vibrations alone would carry in the same solid fully disordered, at high temperature, and isn't the crystal's.", "An elastically stable crystal can still have unstable vibrations.", "The values leave out spin–orbit coupling.", "The remaining notes are on the crystal's structure and ground state.", "The gap in r²SCAN is typically 20 to 30% too narrow, by our tests."], "caution": "Some of these results are doubtful; see the notes after them.", "values": {"bulk_modulus_GPa": 63.6, "shear_modulus_GPa": 15.3, "young_modulus_GPa": 42.6, "poisson_ratio": 0.39, "elastically_stable": true, "elastic_constants_GPa": {"C11": 105, "C12": 57.6, "C13": 40.3, "C33": 91.2, "C44": 7.1, "C14": 0.2, "C15": -1.7}, "density_g_per_cm3": 4.67, "hydrostatic_bulk_modulus_GPa": 63.0, "bulk_modulus_bounds_GPa": [63.0, 64.1], "shear_modulus_bounds_GPa": [12.3, 18.4], "universal_anisotropy_index": 2.5, "bulk_over_shear_modulus": 4.14, "young_moduli_along_x_y_z_GPa": [67.8, 67.8, 71.2], "linear_compressibilities_along_x_y_z_per_TPa": [4.41, 4.41, 7.07], "longitudinal_sound_speed_km_per_s": 4.24, "transverse_sound_speed_km_per_s": 1.81, "mean_sound_speed_km_per_s": 2.05, "debye_temperature_K": 268, "minimum_lattice_thermal_conductivity_W_per_m_K": 0.84}, "structure": {"cell": {"a": 5.052, "c": 17.712}, "sites": [["Na", "6c", 0, 0, 0.1851], ["Hg", "3a", 0, 0, 0], ["C", "6c", 0, 0, 0.4177], ["O", "18f", 0.0284, 0.2682, 0.5809]], "relaxed_in": "r²SCAN", "starting_structure": "a calculated one, made by putting other elements into a structure from the Materials Project or the Crystallography Open Database and relaxing it with the learned potential PET-OMat"}, "ground_state": {"method": "r²SCAN", "program": "dft", "energy_above_hull_meV_per_atom": 15, "magnetic_order": "none"}, "notes_on_the_results": {"notes": ["The crystal is so anisotropic that its polycrystal's shear modulus, and what follows from that, is only a rough guide.", "The remaining notes are on the crystal's structure and ground state.", "The crystal lies 15 meV per atom above another structure of this formula, one built by analogy with a form of Na₂CuC₂O₆, in space group P2_1/c."]}, "run_times": {"this_property": ["r²SCAN relaxation in a fixed cell for the elastic constants, 5 runs (11 atoms, 196 k-points): from 6 s (1 step) to 21 s (6 steps) on 16 vCPUs, summing to 60 s."]}}